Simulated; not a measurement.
{"series": "on hydroxylated α-Al₂O₃(0001), with 15.3 bridging OH per nm²: first MCl₃ binds at O–H and loses Cl as HCl; then the grafted group loses Cl as HCl to another O–H; and in this step the grafted group loses Cl as HCl to another O–H", "what_changes": "the central atom M", "about": "These values are gathered from the members' own records, and the series may have further members that aren't given here. A pair of members is compared in the methods that have both. The methods disagree on it if two put it in opposite orders, each by more than any stated margin, and it's otherwise too close to tell if one is within that margin. Signs are counted likewise. A percentage is null where the mean size is within the margin. Agreement between methods doesn't show that they're right.", "quantities": [{"quantity": "the largest rise on the whole way from the reactants to the products, any desorption included, in eV", "methods_and_checks": ["Plane-wave PAW DFT on slabs in the DFT code, with no zero-point terms. A learned potential proposed the structures, r²SCAN+rVV10 converged them, and any other method is a single point on those. This sort of step missed our check against measurements. Against 4 measured apparent activation energies, of silanes with silica's OH and of water with Al–CH₃, with zero-point terms added, r²SCAN+rVV10 was off by 0.27 eV on average (31% of their mean size), and too low in 2. On the same structures the error was 0.26 eV (30%) in HSE06-D3(BJ), 0.28 eV (33%) in rev-vdW-DF2, 0.48 eV (56%) in RPBE. Of 5 differences over 0.3 eV between those cases, r²SCAN+rVV10 had the right sign in 3, and was off by 0.45 eV (55%) on average. One reference was measured in supercritical CO₂, and one is our slope through two measured rates. No barrier of a metal precursor, or on a nitride, was checked. As a rough test of energies, one molecule's ligand exchanges in r²SCAN+rVV10 released this share of a whole cycle's measured heat, which includes the film's condensation: 72% for Al₂O₃. RPBE has no dispersion term, so can put a state that dispersion binds, as it does a large adsorbed molecule, far too high. The methods' agreement is therefore also counted without it."], "members": [{"member": "Al", "r²SCAN+rVV10": 2.16, "HSE06-D3(BJ)": 2.08, "rev-vdW-DF2": 2.0, "RPBE": 1.66, "ωB97M-V": 2.11}, {"member": "B", "r²SCAN+rVV10": 0.54, "HSE06-D3(BJ)": 0.55, "rev-vdW-DF2": 0.49, "RPBE": 0.17, "ωB97M-V": 0.44}], "agreement": {"margin": 0.03, "all methods but RPBE": {"on_each_member's_sign": {"agree": 2, "disagree": 0}, "on_each_pair's_order": {"agree": 1, "disagree": 0}}, "all methods": {"on_each_member's_sign": {"agree": 2, "disagree": 0}, "on_each_pair's_order": {"agree": 1, "disagree": 0}}, "HSE06-D3(BJ) against r²SCAN+rVV10": {"on_each_member's_sign": {"agree": 2, "disagree": 0}, "on_each_pair's_order": {"agree": 1, "disagree": 0}, "mean_difference": -0.035, "mean_absolute_difference_as_percent_of_the_mean_size": 3.3, "mean_absolute_difference_in_changes_between_members_as_percent_of_their_mean_size": 5.6}, "rev-vdW-DF2 against r²SCAN+rVV10": {"on_each_member's_sign": {"agree": 2, "disagree": 0}, "on_each_pair's_order": {"agree": 1, "disagree": 0}, "mean_difference": -0.105, "mean_absolute_difference_as_percent_of_the_mean_size": 7.8, "mean_absolute_difference_in_changes_between_members_as_percent_of_their_mean_size": 6.8}, "ωB97M-V against r²SCAN+rVV10": {"on_each_member's_sign": {"agree": 2, "disagree": 0}, "on_each_pair's_order": {"agree": 1, "disagree": 0}, "mean_difference": -0.075, "mean_absolute_difference_as_percent_of_the_mean_size": 5.6, "mean_absolute_difference_in_changes_between_members_as_percent_of_their_mean_size": 3.1}, "RPBE against r²SCAN+rVV10": {"on_each_member's_sign": {"agree": 2, "disagree": 0}, "on_each_pair's_order": {"agree": 1, "disagree": 0}, "mean_difference": -0.435, "mean_absolute_difference_as_percent_of_the_mean_size": 32.2, "mean_absolute_difference_in_changes_between_members_as_percent_of_their_mean_size": 8.0}}}, {"quantity": "the reaction energy, in eV", "methods_and_checks": ["Plane-wave PAW DFT on slabs in the DFT code, with no zero-point terms. A learned potential proposed the structures, r²SCAN+rVV10 converged them, and any other method is a single point on those. This sort of step missed our check against measurements. Against 4 measured apparent activation energies, of silanes with silica's OH and of water with Al–CH₃, with zero-point terms added, r²SCAN+rVV10 was off by 0.27 eV on average (31% of their mean size), and too low in 2. On the same structures the error was 0.26 eV (30%) in HSE06-D3(BJ), 0.28 eV (33%) in rev-vdW-DF2, 0.48 eV (56%) in RPBE. Of 5 differences over 0.3 eV between those cases, r²SCAN+rVV10 had the right sign in 3, and was off by 0.45 eV (55%) on average. One reference was measured in supercritical CO₂, and one is our slope through two measured rates. No barrier of a metal precursor, or on a nitride, was checked. As a rough test of energies, one molecule's ligand exchanges in r²SCAN+rVV10 released this share of a whole cycle's measured heat, which includes the film's condensation: 72% for Al₂O₃. RPBE has no dispersion term, so can put a state that dispersion binds, as it does a large adsorbed molecule, far too high. The methods' agreement is therefore also counted without it."], "members": [{"member": "Al", "r²SCAN+rVV10": 2.16, "HSE06-D3(BJ)": 2.08, "rev-vdW-DF2": 2.0, "RPBE": 1.66, "ωB97M-V": 2.11}, {"member": "B", "r²SCAN+rVV10": 0.39, "HSE06-D3(BJ)": 0.43, "rev-vdW-DF2": 0.28, "RPBE": -0.15, "ωB97M-V": 0.34}], "agreement": {"margin": 0.03, "all methods but RPBE": {"on_each_member's_sign": {"agree": 2, "disagree": 0}, "on_each_pair's_order": {"agree": 1, "disagree": 0}}, "all methods": {"on_each_member's_sign": {"agree": 1, "disagree": 1}, "on_each_pair's_order": {"agree": 1, "disagree": 0}}, "HSE06-D3(BJ) against r²SCAN+rVV10": {"on_each_member's_sign": {"agree": 2, "disagree": 0}, "on_each_pair's_order": {"agree": 1, "disagree": 0}, "mean_difference": -0.02, "mean_absolute_difference_as_percent_of_the_mean_size": 4.7, "mean_absolute_difference_in_changes_between_members_as_percent_of_their_mean_size": 6.8}, "rev-vdW-DF2 against r²SCAN+rVV10": {"on_each_member's_sign": {"agree": 2, "disagree": 0}, "on_each_pair's_order": {"agree": 1, "disagree": 0}, "mean_difference": -0.135, "mean_absolute_difference_as_percent_of_the_mean_size": 10.6, "mean_absolute_difference_in_changes_between_members_as_percent_of_their_mean_size": 2.8}, "ωB97M-V against r²SCAN+rVV10": {"on_each_member's_sign": {"agree": 2, "disagree": 0}, "on_each_pair's_order": {"agree": 1, "disagree": 0}, "mean_difference": -0.05, "mean_absolute_difference_as_percent_of_the_mean_size": 3.9, "mean_absolute_difference_in_changes_between_members_as_percent_of_their_mean_size": 0.0}, "RPBE against r²SCAN+rVV10": {"on_each_member's_sign": {"agree": 1, "disagree": 1}, "on_each_pair's_order": {"agree": 1, "disagree": 0}, "mean_difference": -0.52, "mean_absolute_difference_as_percent_of_the_mean_size": 40.8, "mean_absolute_difference_in_changes_between_members_as_percent_of_their_mean_size": 2.3}}}]}